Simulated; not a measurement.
{"series": "The resistivity of foreign atoms between the sites of AuAl2", "what_changes": "the foreign element", "about": "These values are gathered from the members' own records, and the series may have further members that aren't given here. A pair of members is compared in the methods that have both. The methods disagree on it if two put it in opposite orders, each by more than any stated margin, and it's otherwise too close to tell if one is within that margin. Signs are counted likewise. A percentage is null where the mean size is within the margin. Agreement between methods doesn't show that they're right.", "quantities": [{"quantity": "the added resistivity in the dilute limit, in µΩ·cm per at.%, as a mean over directions", "methods_and_checks": ["The cold residual resistivity of a lone relaxed defect, by plane-wave PAW DFT, with no spin–orbit coupling. This method passed its lab check on elemental metals. The main method differed from the measured residual resistivities of 67 solutes and vacancies, in 12 elemental metals, by 30% on average, where our limit for passing is 35%. The 6 vacancies were off by a factor of 1.6 on average (5 too high), and the 12 solutes in cobalt by a factor of 1.6 on average (11 too low). The worst was a magnetic solute, too low by a factor of 4.9 in r²SCAN, but within a quarter in three other functionals. The main method differed from 6 less certain values, among them Ru's only two, by a factor of 2.3 on average. We found no measurement for Rh, Ir or a compound."], "members": [{"member": "C", "note": "Spin–orbit coupling, which these values lack, raises the small cell's by 18%.", "r²SCAN": 17.0, "PBEsol": 16.7, "RPBE": 16.7, "LAK": 16.9}, {"member": "N", "note": "Spin–orbit coupling, which these values lack, raises the small cell's by 19%.", "r²SCAN": 15.6, "PBEsol": 15.3, "RPBE": 15.2, "LAK": 15.6}, {"member": "O", "note": "Spin–orbit coupling, which these values lack, raises the small cell's by 22%.", "r²SCAN": 12.0, "PBEsol": 11.6, "RPBE": 11.5, "LAK": 12.1}, {"member": "Cl as an extra atom that has pushed Au off its site", "note": "A host atom has moved 2.38 Å from its site, so the method is less reliable for it. Spin–orbit coupling, which these values lack, raises the small cell's by 19%.", "r²SCAN": 19.8, "PBEsol": 19.2, "RPBE": 18.9, "LAK": 19.8}], "agreement": {"margin": 0.1, "all methods": {"on_each_member's_sign": {"agree": 4, "disagree": 0}, "on_each_pair's_order": {"agree": 6, "disagree": 0}}, "PBEsol against r²SCAN": {"on_each_member's_sign": {"agree": 4, "disagree": 0}, "on_each_pair's_order": {"agree": 6, "disagree": 0}, "mean_difference": -0.4, "mean_absolute_difference_as_percent_of_the_mean_size": 2.5, "mean_absolute_difference_in_changes_between_members_as_percent_of_their_mean_size": 4.0}, "RPBE against r²SCAN": {"on_each_member's_sign": {"agree": 4, "disagree": 0}, "on_each_pair's_order": {"agree": 6, "disagree": 0}, "mean_difference": -0.525, "mean_absolute_difference_as_percent_of_the_mean_size": 3.3, "mean_absolute_difference_in_changes_between_members_as_percent_of_their_mean_size": 7.7}, "LAK against r²SCAN": {"on_each_member's_sign": {"agree": 4, "disagree": 0}, "on_each_pair's_order": {"agree": 6, "disagree": 0}, "mean_difference": 0.0, "mean_absolute_difference_as_percent_of_the_mean_size": 0.3, "mean_absolute_difference_in_changes_between_members_as_percent_of_their_mean_size": 2.4}}}]}